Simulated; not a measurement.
{"formula": "Sb", "space_group": "I4_1/amd", "property": "optical response and colour of a metal", "method": {"name": "r²SCAN+rVV10", "program": "dft", "known_error": "In our tests on 21 metals, its reflectance near 633 nm missed the measured one by 4 percentage points in the median, but by 19 to 28 in copper, TiN and AuAl₂, and in an earlier test by 38 in VN."}, "notes": ["The spectrum is that of independent particles, without local fields or spin–orbit coupling. The free electrons' damping isn't calculated, but taken as 0.1 eV. The transitions between bands are smeared by 0.1 eV, and their lifetimes, which would smooth peaks and dips, are left out.", "A reflectance is a flat surface's at normal incidence, and the colour is that of its mirror reflection in daylight. They and ε are means over polarisations. The film is free-standing and has that mean ε, and the sunlight is AM1.5G. The sphere is far smaller than the wavelength, and a value for a range is a mean over photon energy.", "The lowest plasmon is taken as the first energy at which ε₁ rises through zero with an ε₂ under 2, or under 5 if that zero is sharp. The strongest peak of energy loss can lie far higher. Over 8 eV ε₁ often grazes zero, so the plasmon can be many eV wide, and another zero could have counted. Its energy hasn't been tested against measurement."], "caution": "The crystal's structure or ground state is in some doubt; see the notes after the results.", "structure": {"origin_choice": 2, "cell": {"a": 6.025, "c": 3.158}, "sites": [["Sb", "4a", 0, 0.75, 0.125]], "relaxed_in": "r²SCAN+rVV10", "starting_structure": "a calculated one from the Alexandria database"}, "values": {"unscreened_plasma_energy_of_free_electrons_eV": 10.27, "least_unscreened_plasma_energy_over_polarisations_eV": 10.1, "polarisation_of_plasmon_and_onset": "none, as they are those of the mean ε", "lowest_plasmon_eV": 15.6, "interband_onset_eV": null, "reflectance_percent": {"450 nm": 83, "550 nm": 87, "633 nm": 89, "650 nm": 89}, "permittivity_at_633_nm": {"ε1": -32, "ε2": 13}, "interband_ε2": {"0.5 eV": 47, "0.75 eV": 53, "1 eV": 30, "1.25 eV": 21, "1.5 eV": 21, "2 eV": 11, "3 eV": 5.6, "5 eV": 4.0}, "plasmonic_quality_−ε1/ε2_at_633_nm": 2.4, "colour_CIELAB": {"L*": 95, "a*": 0, "b*": 3, "C*": 3}, "sunlight_absorbed_by_an_opaque_piece_percent": 12, "daylight_through_a_10_nm_film_percent": 21, "width_of_hyperbolic_range_eV": 0.0, "absorption_of_a_small_sphere_in_water_um2_per_um3": {"400 to 700 nm": 7.6, "700 to 1350 nm": 1.2}, "mean_interband_ε2_from_800_to_2500_nm": 35}, "ground_state": {"method": "r²SCAN+rVV10", "program": "dft", "energy_above_hull_meV_per_atom": 159, "magnetic_order": "none"}, "notes_on_the_results": {"notes": ["The free electrons' plasma energy is 10.27 eV (10.4 across c and 10.1 along c). With the transitions between bands, the lowest plasmon lies at 15.60 eV, where the mean ε₁ rises through zero and ε₂, with the free electrons' part, is 0.23.", "Up to 8 eV, the mean ε₂ of the transitions between bands has local peaks of 63 at 0.6 eV, 9.8 at 4.1 eV and 4.2 at 6.2 eV. It is already over 1 at 0.3 eV, the lowest energy that is looked at, so no onset is given. A clear window, in which it stays under 1 just above the plasmon, is looked for only where the plasmon lies under 5 eV.", "At 633 nm, by axis, ε is −33 + 8.4i across c and −31 + 23i along c. Depending on the polarisation, it reflects 92% across c and 82% along c, a contrast of 11 points by the unrounded values.", "Between 0.5 and 5 eV, a small sphere of it in water absorbs with its most prominent peak at 3.65 eV, where its cross-section for each volume is 67 μm² per μm³ and ε is −4.5 + 4.4i for the polarisation that absorbs most. The sphere's plasmon needs ε₁ near −3.5 and a small ε₂.", "The remaining notes are on the crystal's structure and ground state.", "Another structure of this formula, a measured one (COD 9009655) in space group R-3m, whose strongest bonds, judged by their lengths, form layers, lies 159 meV per atom below the crystal."]}, "run_times": {"this_property": ["r²SCAN+rVV10 single point with independent-particle optics (2 atoms, 1,029 k-points, 33 bands, k·p interpolation between the k-points): 30 s on 4 vCPUs (Intel Xeon)."]}}